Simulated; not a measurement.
{"formula": "LaCe2Pd4Si4", "space_group": "Immm", "property": "relaxed structure and formation energy", "method": {"name": "r²SCAN", "program": "dft", "known_error": "On alloys and other crystals with few anions or none in our tests, it missed measured formation enthalpies by 0.05 eV per atom and volumes by 1.5% on average. Its competing phases and elements may have used any of our builds. Put on one zero, their energies agreed within 0.13 meV per atom in nine of ten, but about one magnetic run in fifty ended in another state."}, "notes": ["A learned potential took the relaxation's first steps, and DFT finished it. No distortion of lower symmetry was looked for, except any that an order of spins or orbitals brings, so the crystal may be unstable against one.", "The hull is built from a list of measured and predicted phases of these elements, in the same method. Most of those were relaxed by a learned potential and then loosely by DFT, which in a few left the potential's cell as it was.", "In our tests the cohesive energies of 22 transition metals missed by 0.4 eV per atom on average, and a compound carries its elements' errors in proportion.", "The states at the Fermi level are averaged over about 0.1 eV.", "A label such as Pd1 counts that element's sites, in the structure's order.", "The formation energy is relative to double hcp La, fcc Ce, fcc Pd (ferromagnetic in r²SCAN, unlike the real metal; the moments lower that metal by about 10 meV per Pd atom) and diamond Si.", "Our list of phases has no other structure of this formula, so none was compared.", "r²SCAN leaves the 4f electron of trivalent Ce at the Fermi level, which can make an insulator a metal. A partly filled 4f shell has several states in r²SCAN, and a calculation can end in one that is up to 0.1 eV per atom above the lowest.", "r²SCAN can give a metal moments that are too large, or that the real one lacks, and can choose the wrong order.", "The moment on Ce is the spin alone, without the orbital moment, which opposes the spin and is usually larger."], "values": {"formation_energy_eV_per_atom": -0.96, "energy_above_hull_meV_per_atom": 0, "cohesive_energy_eV_per_atom": 5.23, "band_gap_eV": 0.0, "states_at_fermi_level_per_eV_per_atom": 0.72, "unenhanced_sommerfeld_coefficient_mJ_per_K2_per_mol_of_atoms": 1.69, "density_g_per_cm3": 7.19, "volume_Å3_per_atom": 20.09, "magnetic_order": "antiferromagnetic", "kind_of_order_is_decided_in_this_method": true, "net_moment_μB_per_formula_unit": 0.0, "dimensions_of_bonding": 3, "is_polar": false, "nearest_neighbours_Å": {"Pd–Si": 2.42, "Si–Si": 2.43, "Ce–Si": 3.18, "La–Pd": 3.22}, "neighbours": {"La": "4 Pd at 3.22 Å and 8 Si at 3.24 Å", "Ce": "6 Si (2 at 3.18 and 4 at 3.26 Å) and 8 Pd (4 at 3.23, 2 at 3.27 and 2 at 3.31 Å) [1 more Si at 3.78 Å]", "Pd1": "4 Si (2 at 2.45 and 2 at 2.50 Å), 4 Pd at 3.01 Å and 4 Ce (2 at 3.27 and 2 at 3.31 Å)", "Pd2": "3 Si (1 at 2.42 and 2 at 2.46 Å), 2 La at 3.22 Å and 4 Ce at 3.23 Å", "Si1": "1 Si at 2.43 Å, 2 Pd at 2.46 Å, 2 Ce at 3.18 Å and 4 La at 3.24 Å", "Si2": "5 Pd (1 at 2.42, 2 at 2.45 and 2 at 2.50 Å) and 4 Ce at 3.26 Å [1 more Ce at 3.78 Å]"}, "lowest_mixture_of_other_formulas": [{"formula": "Ce3Pd4Si4", "space_group": "Immm", "share_of_atoms": 0.5, "formation_energy_eV_per_atom": -0.948, "structure_is_from": "the Materials Project"}, {"formula": "La2CePd4Si4", "space_group": "Immm", "share_of_atoms": 0.5, "formation_energy_eV_per_atom": -0.972, "structure_is_from": "OQMD"}], "energy_above_that_mixture_meV_per_atom": 0}, "structure": {"cell": {"a": 4.232, "b": 4.275, "c": 24.431}, "sites": [["La", "2a", 0, 0, 0], ["Ce", "4j", 0.5, 0, 0.353], ["Pd", "4i", 0, 0, 0.2485], ["Pd", "4j", 0.5, 0, 0.0994], ["Si", "4i", 0, 0, 0.4503], ["Si", "4j", 0.5, 0, 0.1984]], "relaxed_in": "r²SCAN", "before_relaxation": {"source": "a calculated one from the Open Quantum Materials Database", "space_group": "Immm", "cell": {"a": 4.226, "b": 4.294, "c": 24.677}, "sites": [["La", "2a", 0, 0, 0], ["Ce", "4j", 0.5, 0, 0.353], ["Pd", "4i", 0, 0, 0.2488], ["Pd", "4j", 0.5, 0, 0.0977], ["Si", "4i", 0, 0, 0.4514], ["Si", "4j", 0.5, 0, 0.1973]]}}, "run_times": {"relaxation_and_ground_state": ["The learned potential PET-MAD, first guess at the structure, which DFT may not use (11 atoms): 13 s on 4 vCPUs (AMD EPYC).", "r²SCAN single point, 5 runs (11 atoms): from 9 s (49 k-points, spin-polarised) to 37 s (144 k-points, spin-polarised, light settings) on 4 vCPUs, summing to 2.0 min.", "r²SCAN single point, 11 runs (spin-polarised): from 11 s (11 atoms, 400 k-points) to 2.1 min (22 atoms, 200 k-points) on 16 vCPUs, summing to 6.5 min.", "r²SCAN relaxation (11 atoms, 200 k-points, spin-polarised, 5 steps): 30 s on 16 vCPUs (Intel Xeon).", "r²SCAN single point with band energies (22 atoms, 200 k-points, bands at 129 k-points, spin-polarised): 1.9 min on 16 vCPUs (Intel Xeon).", "Together these used 2.6 vCPU-hours."]}}